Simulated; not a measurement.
{"formula": "Ag2TeSe2S", "space_group": "Cc", "property": "phonon spectrum", "method": {"name": "harmonic phonons by finite displacements in r²SCAN+rVV10", "program": "The DFT code for the forces and phonopy 4.13 for the dynamical matrices, with our own scripts for the force constants, their interpolation and the sums", "known_error": "In our tests of r²SCAN on insulators without moments, the highest optical frequency at Γ, without any longitudinal shift, was typically 1.3% from the measured one (91 crystals) and the entropy at 298 K 1.2% (62), with nine in ten within about 6 and 4%, but one soft polar mode was 30% too low. Those tests had phonopy's usual interpolation, and not this one, which hasn't been tested against measurement. It's least sure for the softest sound waves, which it can make too stiff or too soft, and so for the displacements, above all in layers, chains or molecules."}, "notes": ["The force constants are from frozen waves at 6 distinct wavevectors, on a superlattice that is at least 13 Å across.", "The LO–TO splitting is from Born charges and ε∞ found by perturbation theory with r²SCAN.", "The optical frequencies at Γ are without the shift of the longitudinal modes.", "The sums over the modes are given whether or not the crystal survives to each temperature, and leave out anharmonicity and thermal expansion.", "An instability between the calculated wavevectors could be missed, as could a weak one to a uniform strain.", "The Debye temperature is that of a Debye spectrum with the same mean frequency, and can lie far from the usual one, which rests on the sound waves.", "Wavevectors q are in the reciprocal axes of the conventional cell. After ≡ comes the shortest equivalent one.", "The values leave out spin–orbit coupling.", "The remaining notes are on the crystal's structure and ground state.", "r²SCAN+rVV10 puts Cu's and Ag's filled d levels too high, so such a compound's gap is typically 0.6 to 1.1 eV too narrow, and can close."], "caution": "The crystal's structure or ground state is in some doubt; see the notes after the results.", "structure": {"cell": {"a": 6.983, "b": 11.809, "c": 7.485, "beta": 113.1}, "sites": [["Ag", "4a", 0, 0.0753, 0], ["Ag", "4a", 0.0238, 0.2635, 0.5099], ["Te", "4a", 0.4996, 0.0958, 0.4971], ["Se", "4a", 0.2488, 0.3889, 0.8168], ["Se", "4a", 0.2507, 0.0569, 0.7851], ["S", "4a", 0.2896, 0.2554, 0.3453]], "relaxed_in": "r²SCAN+rVV10", "starting_structure": "a calculated one from the Open Quantum Materials Database"}, "values": {"has_imaginary_modes": false, "highest_frequency_cm-1": 336, "optical_frequencies_at_gamma_cm-1": [34, 39, 40, 44, 45, 48, 54, 57, 63, 67, 71, 84, 85, 88, 101, 107, 115, 118, 122, 133, 149, 159, 161, 174, 177, 179, 191, 194, 204, 221, 237, 318, 322], "highest_longitudinal_frequency_at_gamma_cm-1": 336, "frequencies_at_zone_boundary_cm-1": {"q = (0, 0, 1/2)": [24, 24, 31, 31, 40, 40, 46, 46, 51, 51, 57, 57, 76, 76, 85, 85, 89, 89, 113, 113, 130, 130, 134, 134, 163, 163, 175, 175, 187, 187, 200, 200, 230, 230, 322, 322], "q = (1/2, 1/2, 0)": [27, 30, 35, 36, 39, 41, 44, 47, 52, 56, 59, 65, 71, 75, 80, 86, 92, 95, 104, 113, 125, 127, 134, 143, 159, 160, 175, 181, 187, 191, 198, 200, 229, 232, 321, 327], "q = (1, 0, 0) ≡ (0, 1, 0)": [27, 30, 31, 35, 36, 41, 47, 48, 49, 50, 56, 56, 73, 77, 84, 88, 91, 93, 104, 106, 121, 127, 136, 141, 155, 164, 176, 178, 186, 192, 198, 201, 224, 238, 323, 332], "q = (1/2, 1/2, 1/2)": [27, 31, 34, 37, 38, 41, 44, 46, 49, 51, 60, 62, 68, 75, 82, 89, 93, 97, 105, 113, 115, 125, 136, 143, 158, 164, 176, 184, 185, 189, 199, 203, 224, 237, 323, 326], "q = (1, 0, 1/2) ≡ (0, 1, 1/2)": [31, 31, 36, 36, 40, 40, 45, 45, 52, 52, 57, 57, 75, 75, 81, 81, 96, 96, 113, 113, 124, 124, 137, 137, 161, 161, 176, 176, 190, 190, 196, 196, 231, 231, 323, 323]}, "dispersion_cm-1": {"(ζ, 0, 0)": {"ζ = 0": [0, 0, 0, 34, 39, 40, 44, 45, 48, 54, 57, 63, 67, 75, 85, 86, 88, 101, 107, 115, 121, 122, 133, 149, 159, 161, 177, 179, 181, 193, 196, 204, 224, 237, 322, 324], "ζ = 1/2*": [28, 33, 35, 35, 38, 39, 44, 45, 51, 54, 61, 62, 73, 75, 84, 87, 90, 94, 104, 112, 127, 128, 131, 142, 159, 161, 177, 178, 188, 192, 198, 200, 230, 232, 322, 326], "ζ = 1": [27, 30, 31, 35, 36, 41, 47, 48, 49, 50, 56, 56, 73, 77, 84, 88, 91, 93, 104, 106, 121, 127, 136, 141, 155, 164, 176, 178, 186, 192, 198, 201, 224, 238, 323, 332]}, "(0, ζ, 0)": {"ζ = 0": [0, 0, 0, 34, 39, 40, 44, 45, 48, 55, 57, 65, 69, 71, 84, 86, 88, 101, 108, 115, 118, 122, 133, 151, 161, 161, 174, 178, 184, 191, 193, 206, 221, 238, 318, 336], "ζ = 1/2*": [17, 23, 34, 35, 39, 42, 45, 45, 48, 53, 56, 59, 64, 74, 81, 91, 94, 99, 102, 114, 117, 124, 136, 145, 157, 164, 175, 180, 185, 192, 193, 205, 222, 238, 321, 334], "ζ = 1": [27, 30, 31, 35, 36, 41, 47, 48, 49, 50, 56, 56, 73, 77, 84, 88, 91, 93, 104, 106, 121, 127, 136, 141, 155, 164, 176, 178, 186, 192, 198, 201, 224, 238, 323, 332]}, "(0, 0, ζ)": {"ζ = 0": [0, 0, 0, 34, 39, 42, 44, 45, 48, 54, 57, 63, 67, 71, 84, 85, 90, 105, 107, 115, 120, 122, 133, 149, 159, 170, 177, 177, 179, 191, 194, 204, 222, 237, 320, 322], "ζ = 1/4*": [14, 16, 28, 34, 38, 42, 44, 46, 46, 55, 56, 60, 70, 73, 84, 85, 88, 102, 110, 114, 122, 126, 134, 144, 161, 167, 176, 177, 182, 190, 196, 203, 224, 235, 321, 322], "ζ = 1/2": [24, 24, 31, 31, 40, 40, 46, 46, 51, 51, 57, 57, 76, 76, 85, 85, 89, 89, 113, 113, 130, 130, 134, 134, 163, 163, 175, 175, 187, 187, 200, 200, 230, 230, 322, 322]}}, "density_of_states": {"bin_width_cm-1": 20, "percent_of_modes": [1, 13, 17, 7, 11, 7, 8, 5, 7, 10, 2, 6, 0, 0, 0, 0, 5]}, "mean_frequency_cm-1": 120, "mean_frequency_by_element_cm-1": {"Ag": 69, "Te": 118, "Se": 124, "S": 215}, "debye_temperature_of_the_mean_frequency_K": 230, "widest_gap_cm-1": 80, "branch_groups": [{"branches": 32, "range_cm-1": [0, 206], "kinetic_energy_percent": {"Se": 37, "Ag": 37, "Te": 18}}, {"branches": 2, "range_cm-1": [221, 238], "kinetic_energy_percent": {"S": 77, "Ag": 14}}, {"branches": 2, "range_cm-1": [318, 336], "kinetic_energy_percent": {"S": 84, "Te": 15}}], "zero_point_energy_meV_per_atom": 22.3, "vibrational_free_energy_meV_per_atom": {"50 K": 20, "100 K": 12, "200 K": -17, "298 K": -58, "600 K": -228, "1000 K": -513}, "vibrational_entropy_J_per_K_mol_atoms": {"50 K": 9.6, "100 K": 20.6, "200 K": 35.4, "298 K": 44.8, "600 K": 61.9, "1000 K": 74.5}, "isochoric_heat_capacity_J_per_K_mol_atoms": {"50 K": 12.4, "100 K": 19.1, "200 K": 23.0, "298 K": 24.0, "600 K": 24.7, "1000 K": 24.9}, "isochoric_specific_heat_at_298_K_J_per_g_K": 0.27, "mean_on_site_force_constant_N_per_m": {"Ag": 45, "Te": 146, "Se": 84, "S": 102}, "rms_displacement_along_one_axis_at_298_K_Å": {"Ag": 0.181, "Te": 0.125, "Se": 0.134, "S": 0.144}, "rms_displacement_along_one_axis_at_0_K_Å": {"Ag": 0.056, "Te": 0.041, "Se": 0.048, "S": 0.059}, "rms_displacement_by_axis_at_298_K_Å": {"Ag": {"a": 0.183, "b": 0.171, "c": 0.203}, "Te": {"a": 0.128, "b": 0.117, "c": 0.136}, "Se": {"a": 0.13, "b": 0.128, "c": 0.146}, "S": {"a": 0.147, "b": 0.127, "c": 0.17}}}, "ground_state": {"method": "r²SCAN+rVV10", "program": "dft", "energy_above_hull_meV_per_atom": 3, "magnetic_order": "none"}, "notes_on_the_results": {"notes": ["For the interpolation, each force constant, apart from the dipoles' part, which is summed by Ewald's method, is shared among its pair's periodic images, with weights that fall as the seventh power of their distance, and the shares are then adjusted to meet Born and Huang's conditions of rotational invariance and zero stress. That leaves the modes at the superlattice's own wavevectors as they were calculated.", "The zone's boundary is listed only where a wave doubles the cell. The softest mode there has 48% of its kinetic energy on Ag, 26% on Se and 20% on Te. Ag moves furthest.", "The dispersion's lines are in the reciprocal axes of the conventional cell, and run from Γ up to the wave that doubles the primitive cell. A point with * is interpolated, which is least sure for the lowest branches, and can make a real mode imaginary, or an imaginary one real. At ζ = 0 the longitudinal modes have their shift for that direction.", "The remaining notes are on the crystal's structure and ground state.", "The crystal's relaxation moved far from the starting structure."]}, "run_times": {"this_property": ["r²SCAN+rVV10 single point, 163 runs: from 14 s (12 atoms, 6×6×6 k-mesh) to 2.9 min (24 atoms, 108 k-points) on 16 vCPUs, summing to 3.0 h.", "r²SCAN DFPT permittivity and Born charges with their ground state (12 atoms, 135 k-points, further k-points of its own for the field's response): 2.6 min on 16 vCPUs (AMD EPYC).", "phonopy, phonon spectrum and thermal properties from given force constants (12 atoms): 3 s on 4 vCPUs (AMD EPYC).", "phonopy, phonon spectrum and thermal properties from given force constants (12 atoms): 12 s on 1 vCPU (Intel Xeon).", "phonopy, phonon density of states from given force constants (12 atoms): 4 s on 1 vCPU (Intel Xeon).", "phonopy, phonon dispersion from given force constants (12 atoms): 1 s on 1 vCPU (Intel Xeon).", "Together these used 48 vCPU-hours."]}}